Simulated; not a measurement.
{"step": "SiFI* → SiI* + F*", "face": "MnP-type RhSi(011)", "about": "Part of a network of reactions for the thermal atomic layer deposition of RhSi on itself. The slab was cut from the crystal at rev-vdW-DF2's lattice (a = 5.570, b = 3.107, c = 6.393 Å), and is 7.0 Å thick, with its lowest 50% of atoms held and Si outermost. In rev-vdW-DF2 it had the lowest surface energy of 38 endings of 9 low-index faces that aren't polar, each in its smallest cell, at chemical potentials midway between those of the film's equilibria with its two neighbouring solids. In rev-vdW-DF2's tests of this slab with Cl, CO and an adatom, a finer k-mesh than the energies' moved an energy of adsorption by up to 0.02 eV (1.2%), and more held layers by 0.05 eV (3.8%), where the percentages are of those energies' mean size. The film is taken to be this form of the crystal, though it may grow in another, or be amorphous.", "method": "Plane-wave PAW DFT in our DFT code. rev-vdW-DF2 made the structures and vibrations, from starts that learned potentials proposed, and r²SCAN+rVV10, optB88-vdW and RPBE are single points on those structures. optB88-vdW is close kin to rev-vdW-DF2, so their agreement shows little, and RPBE has no dispersion, so it binds large fragments too weakly. A star marks what is adsorbed. Each fragment is alone in its cell on a clean face, where a film that grows is crowded and rough. Energies are electronic, with no zero-point energy unless they say so. The slab is Rh48Si48, with its lowest 48 atoms held, in a cell of 1.58 nm² by 25 Å, with a dipole correction. Its k-mesh is 2×2 shifted for structures and 2×2 shifted for energies, which are extrapolated from a Gaussian smearing of 0.2 eV. Each energy had a search for lower electronic states. rev-vdW-DF2's also tested for a magnet, and the other methods have spin only where it found one. Wavenumbers are with the slab held still, so by the reduced mass the stretch of a bond to one of its atoms is too low, by up to about half where that atom is much the lighter. Reactants and products are each at their lowest found, and apart, from runs that aren't among those timed here. Atoms count as bonded within 1.22 times the sum of their covalent radii plus 0.1 Å, and hollows of different stacking aren't told apart.", "search": "The learned potential PET-MAD began 18 scans and 40 guesses with the bonds half made, and refined the lowest, which it also tried at 24 other places. Another learned potential climbed from 32 copies of the lowest tops. DFT tried 2 of the lowest paths, and a lower one may exist. Moves between sites and conformers are taken to be faster than the step. One calculator jumped between all these structures, which is the likely cause of any warning on its trajectory's energy.", "known_errors": ["Against 15 barriers of small molecules on Ru, Rh, Ir and NiAl, derived from measurements (three are those of functionals that match molecular beams, one of them RPBE), the mean absolute error was 0.41 eV (46% of the mean size) in rev-vdW-DF2, 0.50 (55%) in r²SCAN+rVV10, 0.35 (39%) in optB88-vdW and 0.16 (18%) in RPBE. On average rev-vdW-DF2 put the 7 from the gas 0.56 eV (77%) too low, the 5 splittings on the surface 0.29 eV (31%) too low and the 3 recombinations 0.28 eV (22%) too high. In rev-vdW-DF2, 29 differences between them of over 0.2 eV (0.87 on average) were 58% off, and 86% had the right sign. So rev-vdW-DF2 missed our pass mark (0.2 eV and 25%, with differences under 50% off and 85% right in sign). RPBE met it. Trends between faces are barely tested. No measured case had a halogen, a precursor or a large ligand, or was on Mo or a silicide.", "A random 162 steps were searched again on PET-MAD alone, about three times as hard and from another seed. In rev-vdW-DF2 its top was over 0.1 eV lower (about 14% of a typical barrier) in 24, and that much higher in 11. Only 10 of the lower ones were converged saddles that lead to the products, and those were at most 0.5 eV lower.", "As a test of the program alone, VASP made r²SCAN+rVV10 single points on the same structures for 1099 steps of smaller fragments without spin. Its barriers differed from our DFT code's by a mean 0.004 eV (0.6% of their mean size), and by at most 0.03."], "outcome": "The top is a saddle that was converged on DFT's forces, with a negative curvature along its mode. DFT relaxations from its two sides gave the structures before and after it. Those could stop at 0.05 eV/Å, so either may be a shelf and no true minimum.", "top_above_the_reactants_eV": {"rev-vdW-DF2": 0.54, "r²SCAN+rVV10": 0.61, "optB88-vdW": 0.52, "RPBE": 0.52, "range": "0.09 eV, 16% of their mean size (0.09 eV without RPBE)"}, "reaction_energy_eV": {"rev-vdW-DF2": 0.08, "r²SCAN+rVV10": 0.1, "optB88-vdW": 0.06, "RPBE": -0.19, "range": "0.29 eV, 270% of their mean size (0.04 eV without RPBE)", "signs": "differ, but only by RPBE's"}, "rates": {"about": "By transition-state theory, at kT/h over the highest in free energy of the top and the two sides, with no tunnelling, diffusion or count of equivalent paths. Where two fragments meet, a constant is per site, and is to be multiplied by both coverages. The adsorbate's atoms vibrate harmonically on a rigid slab, with imaginary modes and those under 50 cm⁻¹ raised to that, which understates the entropy of what is loosely bound.", "°C": [200, 300, 400], "forward": {"rev-vdW-DF2_zero_point_change_to_the_top_eV": -0.03, "rev-vdW-DF2_prefactor_over_the_top_at_300_°C_per_s": "3.0e+12", "log10_rate_constant_per_s": {"rev-vdW-DF2": [7.0, 8.0, 8.6], "r²SCAN+rVV10": [6.2, 7.3, 8.1], "optB88-vdW": [7.2, 8.1, 8.8], "RPBE": [7.2, 8.1, 8.8], "range": [1.0, 0.8, 0.7], "range_without_RPBE": [1.0, 0.8, 0.7]}}, "backward": {"rev-vdW-DF2_zero_point_change_to_the_top_eV": -0.01, "rev-vdW-DF2_prefactor_over_the_top_at_300_°C_per_s": "2.6e+12", "log10_rate_constant_per_s": {"rev-vdW-DF2": [7.7, 8.5, 9.1], "r²SCAN+rVV10": [7.1, 8.1, 8.7], "optB88-vdW": [7.6, 8.5, 9.1], "RPBE": [5.0, 6.3, 7.2], "range": [2.7, 2.2, 1.9], "range_without_RPBE": [0.6, 0.4, 0.4]}}}, "in_rev-vdW-DF2": {"apart": {"SiFI*": "Si to 2 Rh; I to 1 Si", "F*": "F to 1 Si", "SiI*": "Si to 3 Rh and 2 Si"}, "along_the_path": {"before": {"eV_against_the_top_on_the_structures_mesh": -0.47, "parting_F1–Si2_Å": 1.61, "bonded": "Si to 2 Rh; I to 1 Rh"}, "top": {"eV_against_the_top_on_the_structures_mesh": 0.0, "parting_F1–Si2_Å": 2.11, "bonded": "F to 1 Si; Si to 2 Rh and 1 Si"}, "after": {"eV_against_the_top_on_the_structures_mesh": -0.42, "parting_F1–Si2_Å": 3.12, "bonded": "F to 1 Si; Si to 2 Rh; I to 2 Rh"}}, "at_the_top": {"bonds_to_the_slab_Å": {"F1–Si(s)": [1.77], "Si2–Rh(s)": [2.31, 2.32], "Si2–Si(s)": [2.91]}, "own_bonds_Å": {"F1–Si2": 2.11, "Si2–I3": 2.47}, "bader_charge_e": -0.11, "bader_charges_e": {"F1": -0.88, "Si2": 1.18, "I3": -0.41}, "work_function_eV": {"clean": 4.84, "with_it": 4.86}, "d_band_centre_of_the_bonded_atoms_when_clean_eV": -2.06, "largest_move_of_a_slab_atom_Å": 0.19, "wavenumbers_cm-1": "110i 22 31 93 172 184 250 413 452", "structure_Å": "F1 0.00 0.00 1.76; Si2 1.98 0.54 1.25; I3 2.38 1.81 3.33; Si(s) -0.70 0.22 0.15; Rh(s) 1.26 1.43 -0.76; Rh(s) 3.25 -0.53 -0.35"}}, "run_times": ["a search for a fragment's poses with the learned potential PET-MAD (99 atoms): 538 s on 16 vCPUs (AMD EPYC).", "a search for a step's saddles with the learned potential PET-MAD (99 atoms): 990 s on 16 vCPUs (Intel Xeon).", "rev-vdW-DF2 search for a saddle and its ends in our DFT code, with the learned potential PET-MAD choosing the steps (99 atoms): 3,004 s on 16 vCPUs (Intel Xeon).", "rev-vdW-DF2 relaxation of a slab in our DFT code (96 atoms): 34 s on 16 vCPUs (AMD EPYC).", "rev-vdW-DF2 single point on a slab in our DFT code, with a search for lower electronic states, 3 runs (96 to 99 atoms): 30 to 365 s each on 16 vCPUs (AMD EPYC, Intel Xeon).", "r²SCAN+rVV10 single point on a slab in our DFT code, with a search for lower electronic states, 2 runs (96 to 99 atoms): 138 to 167 s each on 16 vCPUs (AMD EPYC).", "optB88-vdW single point on a slab in our DFT code, with a search for lower electronic states, 2 runs (96 to 99 atoms): 26 to 39 s each on 16 vCPUs (AMD EPYC).", "RPBE single point on a slab in our DFT code, with a search for lower electronic states, 2 runs (96 to 99 atoms): 19 to 28 s each on 16 vCPUs (AMD EPYC).", "searches for saddles and their ends with a learned potential, and not DFT (99 atoms): 19 s on one shared H100.", "rev-vdW-DF2 force constants of an adsorbate by finite differences in our DFT code (99 atoms): 542 s on 16 vCPUs (Intel Xeon)."]}